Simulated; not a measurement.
{"series": "Two layers of GaSe, parallel", "what_changes": "the vertical pressure", "about": "These values are gathered from the members' own records, and the series may have further members that aren't given here. A pair of members is compared in the methods that have both. The methods disagree on it if two put it in opposite orders, each by more than any stated margin, and it's otherwise too close to tell if one is within that margin. Signs are counted likewise. A percentage is null where the mean size is within the margin. Agreement between methods doesn't show that they're right.", "quantities": [{"quantity": "the size of the change in the potential's step between the two hollow stackings, in mV", "methods_and_checks": ["Plane-wave PAW DFT in VASP, for free-standing layers with static nuclei, each in its method's own structure. Any values in HSE06 or the RPA are instead single points on the r²SCAN+rVV10 structures. Each layer's type of structure is assumed, and it may never have been made in that form. r²SCAN+rVV10's steps are 10% off measured ones in bilayers and 20% in thicker stacks, for BN and dichalcogenides. It puts MoS₂'s above those of WS₂, MoSe₂ and WSe₂, where the one study of all four puts it lowest. Barriers, binding energies and gaps weren't checked against measurements, and the one wall's width that was is 51% too large. "], "members": [{"member": "0 GPa", "r²SCAN+rVV10": 35.4, "LDA": 61.7, "HSE06-D3(BJ)": 31.3}, {"member": "1 GPa", "r²SCAN+rVV10": 51.9, "LDA": 82.5, "HSE06-D3(BJ)": 46.4}, {"member": "2 GPa", "r²SCAN+rVV10": 65.7, "LDA": 98.7, "HSE06-D3(BJ)": 59.0}, {"member": "4 GPa", "r²SCAN+rVV10": 88.4, "LDA": 121.4, "HSE06-D3(BJ)": 80.3}, {"member": "8 GPa", "r²SCAN+rVV10": 116.8, "LDA": 146.5, "HSE06-D3(BJ)": 106.7}], "agreement": {"all methods": {"on_each_member's_sign": {"agree": 5, "disagree": 0}, "on_each_pair's_order": {"agree": 10, "disagree": 0}}, "LDA against r²SCAN+rVV10": {"on_each_member's_sign": {"agree": 5, "disagree": 0}, "on_each_pair's_order": {"agree": 10, "disagree": 0}, "mean_difference": 30.5, "mean_absolute_difference_as_percent_of_the_mean_size": 42.6, "mean_absolute_difference_in_changes_between_members_as_percent_of_their_mean_size": 8.4}, "HSE06-D3(BJ) against r²SCAN+rVV10": {"on_each_member's_sign": {"agree": 5, "disagree": 0}, "on_each_pair's_order": {"agree": 10, "disagree": 0}, "mean_difference": -6.9, "mean_absolute_difference_as_percent_of_the_mean_size": 9.6, "mean_absolute_difference_in_changes_between_members_as_percent_of_their_mean_size": 7.3}}}, {"quantity": "the barrier to sliding out of the lower hollow, in meV per cell"}, {"quantity": "the spacing in the lower hollow, in Å", "methods_and_checks": ["Plane-wave PAW DFT in VASP, for free-standing layers with static nuclei, each in its method's own structure. Any values in HSE06 or the RPA are instead single points on the r²SCAN+rVV10 structures. Each layer's type of structure is assumed, and it may never have been made in that form. r²SCAN+rVV10's steps are 10% off measured ones in bilayers and 20% in thicker stacks, for BN and dichalcogenides. It puts MoS₂'s above those of WS₂, MoSe₂ and WSe₂, where the one study of all four puts it lowest. Barriers, binding energies and gaps weren't checked against measurements, and the one wall's width that was is 51% too large. "], "members": [{"member": "0 GPa", "r²SCAN+rVV10": 3.304, "LDA": 3.098}, {"member": "1 GPa", "r²SCAN+rVV10": 3.13, "LDA": 2.935}, {"member": "2 GPa", "r²SCAN+rVV10": 3.012, "LDA": 2.827}, {"member": "4 GPa", "r²SCAN+rVV10": 2.842, "LDA": 2.677}, {"member": "8 GPa", "r²SCAN+rVV10": 2.63, "LDA": 2.488}], "agreement": {"margin": 0.005, "all methods": {"on_each_member's_sign": {"agree": 5, "disagree": 0}, "on_each_pair's_order": {"agree": 10, "disagree": 0}}, "LDA against r²SCAN+rVV10": {"on_each_member's_sign": {"agree": 5, "disagree": 0}, "on_each_pair's_order": {"agree": 10, "disagree": 0}, "mean_difference": -0.179, "mean_absolute_difference_as_percent_of_the_mean_size": 6.0, "mean_absolute_difference_in_changes_between_members_as_percent_of_their_mean_size": 9.7}}}, {"quantity": "the gap in the hollow that is lower in r²SCAN+rVV10, in eV", "methods_and_checks": ["Plane-wave PAW DFT in VASP, for free-standing layers with static nuclei, each in its method's own structure. Any values in HSE06 or the RPA are instead single points on the r²SCAN+rVV10 structures. Each layer's type of structure is assumed, and it may never have been made in that form. r²SCAN+rVV10's steps are 10% off measured ones in bilayers and 20% in thicker stacks, for BN and dichalcogenides. It puts MoS₂'s above those of WS₂, MoSe₂ and WSe₂, where the one study of all four puts it lowest. Barriers, binding energies and gaps weren't checked against measurements, and the one wall's width that was is 51% too large. "], "members": [{"member": "0 GPa", "r²SCAN+rVV10": 2.048, "LDA": 1.576, "HSE06": 2.464}, {"member": "1 GPa", "r²SCAN+rVV10": 1.963, "LDA": 1.491, "HSE06": 2.375}, {"member": "2 GPa", "r²SCAN+rVV10": 1.896, "LDA": 1.427, "HSE06": 2.303}, {"member": "4 GPa", "r²SCAN+rVV10": 1.784, "LDA": 1.327, "HSE06": 2.18}, {"member": "8 GPa", "r²SCAN+rVV10": 1.591, "LDA": 1.182, "HSE06": 1.971}], "agreement": {"margin": 0.02, "all methods": {"on_each_member's_sign": {"agree": 5, "disagree": 0}, "on_each_pair's_order": {"agree": 10, "disagree": 0}}, "LDA against r²SCAN+rVV10": {"on_each_member's_sign": {"agree": 5, "disagree": 0}, "on_each_pair's_order": {"agree": 10, "disagree": 0}, "mean_difference": -0.456, "mean_absolute_difference_as_percent_of_the_mean_size": 24.6, "mean_absolute_difference_in_changes_between_members_as_percent_of_their_mean_size": 12.9}, "HSE06 against r²SCAN+rVV10": {"on_each_member's_sign": {"agree": 5, "disagree": 0}, "on_each_pair's_order": {"agree": 10, "disagree": 0}, "mean_difference": 0.402, "mean_absolute_difference_as_percent_of_the_mean_size": 21.7, "mean_absolute_difference_in_changes_between_members_as_percent_of_their_mean_size": 8.1}}}, {"quantity": "a lone shear wall's width in the continuum model, in nm", "methods_and_checks": ["Plane-wave PAW DFT in VASP, for free-standing layers with static nuclei, each in its method's own structure. Any values in HSE06 or the RPA are instead single points on the r²SCAN+rVV10 structures. Each layer's type of structure is assumed, and it may never have been made in that form. r²SCAN+rVV10's steps are 10% off measured ones in bilayers and 20% in thicker stacks, for BN and dichalcogenides. It puts MoS₂'s above those of WS₂, MoSe₂ and WSe₂, where the one study of all four puts it lowest. Barriers, binding energies and gaps weren't checked against measurements, and the one wall's width that was is 51% too large. "], "members": [{"member": "0 GPa", "r²SCAN+rVV10": 4.55}, {"member": "1 GPa", "r²SCAN+rVV10": 3.58, "LDA": 3.27}, {"member": "2 GPa", "r²SCAN+rVV10": 3.06, "LDA": 2.78}, {"member": "4 GPa", "r²SCAN+rVV10": 2.47, "LDA": 2.25}, {"member": "8 GPa", "r²SCAN+rVV10": 1.89, "LDA": 1.73}]}]}